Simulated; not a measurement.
{"formula": "CaBi2O4", "space_group": "Fdd2", "property": "band gap", "method": {"name": "HSE06, without phonons or spin–orbit coupling, but for the values that name the coupling", "program": "dft", "known_error": "In our tests on 56 compounds of Tl, Pb or Bi, HSE06 without spin–orbit coupling missed the measured gap by 0.5 eV on average, and was usually too wide."}, "notes": ["HSE06's band edges were sought on its k-mesh, at points where the ground state's bands lie at or near their edges, and where its own levels pointed to a narrower gap. So a place that symmetry doesn't fix is usually taken from those bands, and is only rough.", "The change that spin–orbit coupling makes to the gap is from HSE06 made self-consistent with it.", "In our tests on 16 gaps under 4 eV, HSE06 with the coupling was 0.2 eV narrower than measured on average, and it can be 1 eV narrower in an ionic crystal.", "Coordinates of k are in the reciprocal axes of the conventional cell."], "values": {"band_gap_eV": 2.21, "gap_type": "indirect", "valence_top_at": "near k = (0, 0, 0.32)", "conduction_bottom_at": "Γ", "least_direct_gap_eV": 2.28, "least_direct_gap_at": "Γ", "band_gap_with_spin_orbit_eV": 1.5, "least_direct_gap_with_spin_orbit_eV": 1.8}, "structure": {"cell": {"a": 11.526, "b": 12.029, "c": 6.681}, "sites": [["Ca", "8a", 0, 0, 0], ["Bi", "16b", 0.0487, 0.2417, 0.7488], ["O", "16b", 0.1299, 0.1657, 0.4911], ["O", "16b", 0.1167, 0.4059, 0.2422]], "relaxed_in": "r²SCAN", "starting_structure": "a calculated one from the Alexandria database"}, "ground_state": {"method": "r²SCAN", "program": "dft", "energy_above_hull_meV_per_atom": 135, "band_gap_eV": 1.76, "band_gap_with_spin_orbit_eV": 1.11, "magnetic_order": "none"}, "notes_on_the_results": {"notes": ["At their nearest, the two edges' k-points lie 0.30 Å⁻¹ apart.", "The remaining notes are on the crystal's structure and ground state.", "The crystal lies 135 meV per atom above another structure of this formula, one from the Materials Project in space group C2/c."]}, "run_times": {"this_property": ["HSE06 single point with band energies, 2 runs (14 atoms): 15 s (3×3×3 k-mesh, bands at 3 k-points) and 18 s (45 k-points, bands at 4 k-points) on 16 vCPUs (AMD EPYC).", "HSE06+SOC single point with band energies (14 atoms, 3×3×3 k-mesh, bands at 3 k-points): 81 s on 16 vCPUs (AMD EPYC).", "Together these used 30 vCPU-minutes."]}}